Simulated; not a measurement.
{"formula": "Ti0.25Fe0.75B", "space_group": "Pnma", "property": "random alloy", "of": {"alloy": "Ti1-xFexB", "x": 0.75}, "method": {"name": "r²SCAN on a special quasirandom cell of 64 atoms, at 0 K and without the entropy of mixing", "program": "The DFT code, and icet 4.0 for the arrangement", "known_error": "We have no test on such alloys, and in our tests on eight alloys of two metals, the mixing energy missed the measured or fitted one by 17 meV per atom on average, and by 48 in Cu–Au."}, "notes": ["The cell's spins were started in the antiferromagnetic order that was found for FeB. No other start was tried, so a lower state may exist, and a real alloy's spins may be disordered. The mixing energy is taken from each end member's own lowest state, which for TiB has no moments.", "In our tests on metals, r²SCAN made strong magnets' moments 14% too large on average, and gave moments to many that have no magnetic order, which can also shift a mixing energy.", "The distances are means over each shared site's 7 nearest atoms.", "Our list of phases has no other structure of this formula, so none was compared.", "r²SCAN puts the magnetic metals Cr, Fe and Co too low in energy beside many of their compounds, so one that has been made can seem unstable, most of all where that element is among its competing phases. In our tests, the formation energies of CoSb, Co₂P, Zr₂Co, HfCo₂, FeGe, FeSi and Cr₃Si lay about 0.1 to 0.2 eV per atom above measured ones, but those of Pt's alloys with Cr or Fe (CrPt₃, FePt, FePt₃ and Fe₃Pt) lay about as far below."], "values": {"mixing_energy_meV_per_atom": 34.0, "interaction_parameter_eV_per_shared_site": 0.363, "formation_energy_eV_per_atom": -0.373, "net_spin_moment_μB_per_atom": null, "mean_sizes_of_spin_moments_in_atomic_spheres_μB": {"Fe": 2.12}, "density_g_per_cm3": 6.14, "volume_Å3_per_atom": 8.75, "volume_above_vegards_law_percent": 0.4, "mean_nearest_neighbour_distances_Å": {"Ti–B": 2.27, "Fe–B": 2.21}}, "structure": {"cell": {"a": 5.638, "b": 2.95, "c": 4.207}, "sites": [[{"Ti": 0.25, "Fe": 0.75}, "4c", 0.1781, 0.25, 0.1219], ["B", "4c", 0.033, 0.25, 0.6082]], "relaxed_in": "r²SCAN", "starting_structure": "one between the relaxed TiB and FeB, both begun in the structure of TiB, which is a measured one from the Crystallography Open Database"}, "ground_state": {"method": "r²SCAN", "program": "dft", "energy_above_hull_meV_per_atom": 204}, "notes_on_the_results": {"notes": ["Among measured and predicted phases the hull is of Fe3B2 (P4/mbm) and TiB2 (P6/mmm), and lies 170 meV per atom below the end members in this structure, from which the mixing energy is taken.", "The mixing energy takes the end members on the cell's own k-points, and would be 34.0 meV per atom with them on their usual meshes. In our tests on small cells of metals, the k-points left errors of up to 4 meV per atom in the mixing energy.", "The cell's net moment of 0.15 μB per atom doesn't count as a value, since it depends on how this one arrangement shares the atoms between the two directions of spin.", "The structure is the supercell's average, in TiB's symmetry, and the atoms lie up to 0.15 Å from its sites. A learned potential took the relaxation's first steps, and DFT finished it.", "The formation energy is relative to ferromagnetic bcc Fe, ω-Ti (lower in r²SCAN than its usual form) and α-rhombohedral B."]}, "run_times": {"this_property": ["r²SCAN single point, 28 runs (8 atoms): from 4 s (360 k-points, light settings) to 17 s (540 k-points, spin-polarised, light settings) on 4 vCPUs (AMD EPYC), summing to 5.5 min.", "r²SCAN single point, 19 runs: from 7 s (16 atoms, 288 k-points, spin-polarised, light settings) to 6.0 min (64 atoms, 168 k-points, spin-polarised) on 16 vCPUs (AMD EPYC), summing to 10 min.", "r²SCAN relaxation, 8 runs: from 5 s (8 atoms, 432 k-points, 7 steps) to 8.8 min (64 atoms, 80 k-points, spin-polarised, 6 steps) on 16 vCPUs (AMD EPYC), summing to 11 min.", "r²SCAN relaxation, 2 runs (8 atoms, spin-polarised): 13 s (210 k-points, 4 steps) and 22 s (240 k-points, 7 steps) on 4 vCPUs (AMD EPYC).", "r²SCAN single point with band energies, 2 runs: 9 s (8 atoms, 500 k-points, bands at 420 k-points) and 36 s (16 atoms, 648 k-points, bands at 449 k-points, spin-polarised) on 16 vCPUs (AMD EPYC).", "The learned potential PET-OMat, first guess at the structure, which DFT may not use (8 atoms): 7 s on 4 vCPUs (AMD EPYC).", "The learned potential PET-OMat, relaxations of the shaken end members, with the choice of their supercell (64 atoms): 20 s on 4 vCPUs (Intel Xeon).", "icet and the learned potential PET-OMat, search for a special quasirandom structure, and its relaxation to start DFT from (64 atoms): 27 s on 4 vCPUs (Intel Xeon).", "Together these used 6.2 vCPU-hours.", "Its runs, timed or not, include those on its pure end members."]}}